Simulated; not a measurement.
{"formula": "Li2BaMg2Si2", "space_group": "R-3m", "property": "relaxed structure and formation energy", "method": {"name": "r²SCAN", "program": "dft", "known_error": "On alloys and other crystals with few anions or none in our tests, it missed measured formation enthalpies by 0.05 eV per atom and volumes by 1.5% on average. Its competing phases and elements may have used one too. Put on one zero, their energies agreed within 0.13 meV per atom in nine of ten, but about one magnetic run in fifty ended in another state."}, "notes": ["A learned potential took the relaxation's first steps, and DFT finished it. No distortion of lower symmetry was looked for, except any that an order of spins or orbitals brings, so the crystal may be unstable against one.", "The hull is built from a list of measured and predicted phases of these elements, in the same method. Most of those were relaxed by a learned potential and then loosely by DFT, which in a few left the potential's cell as it was.", "The formation energy is relative to bcc Li, bcc Ba, hcp Mg and diamond Si.", "Our list of phases has no other structure of this formula, so none was compared."], "caution": "Some of these results are doubtful; see the notes after them.", "values": {"formation_energy_eV_per_atom": -0.369, "energy_above_hull_meV_per_atom": 0, "cohesive_energy_eV_per_atom": 2.93, "band_gap_eV": 0.0, "states_at_fermi_level_per_eV_per_atom": 0.06, "unenhanced_sommerfeld_coefficient_mJ_per_K2_per_mol_of_atoms": 0.14, "density_g_per_cm3": 2.7, "volume_Å3_per_atom": 22.52, "magnetic_order": "none", "dimensions_of_bonding": 3, "is_polar": false, "nearest_neighbours_Å": {"Li–Si": 2.64, "Mg–Si": 2.76, "Ba–Mg": 3.55}, "neighbours": {"Li": "3 Si at 2.64 Å, 3 Mg at 2.82 Å, 1 Li at 3.65 Å and 3 Ba at 3.66 Å", "Ba": "2 Mg at 3.55 Å, 6 Si at 3.57 Å and 6 Li at 3.66 Å", "Mg": "4 Si (1 at 2.76 and 3 at 2.87 Å), 3 Li at 2.82 Å, 3 Mg at 3.09 Å and 1 Ba at 3.55 Å", "Si": "3 Li at 2.64 Å, 4 Mg (1 at 2.76 and 3 at 2.87 Å) and 3 Ba at 3.57 Å"}, "lowest_mixture_of_other_formulas": [{"formula": "Li2MgSi", "space_group": "P6_3mc", "share_of_atoms": 0.571, "formation_energy_eV_per_atom": -0.28, "structure_is_from": "our own calculations"}, {"formula": "BaMgSi", "space_group": "P4/nmm", "share_of_atoms": 0.429, "formation_energy_eV_per_atom": -0.477, "structure_is_from": "the Materials Project"}], "energy_above_that_mixture_meV_per_atom": -5}, "measured": ["Measured at an unlisted temperature: a = 4.578 Å and c = 26.052 Å (Zeitschrift für Kristallographie - New Crystal Structures 216, 503, 2001; COD 8101152). The relaxed volume is the same. In the measured cell, the relaxed fractional coordinates put every atom within 0.03 Å of its measured place.", "Measured: volume 22.52 Å³/atom (293 K, diffraction)."], "structure": {"cell": {"a": 4.567, "c": 26.178}, "sites": [["Li", "6c", 0, 0, 0.4303], ["Ba", "3a", 0, 0, 0], ["Mg", "6c", 0, 0, 0.1357], ["Si", "6c", 0, 0, 0.2413]], "relaxed_in": "r²SCAN", "before_relaxation": {"source": "a measured one from the Crystallography Open Database", "space_group": "R-3m", "cell": {"a": 4.578, "c": 26.052}, "sites": [["Li", "6c", 0, 0, 0.4294], ["Ba", "3a", 0, 0, 0], ["Mg", "6c", 0, 0, 0.1356], ["Si", "6c", 0, 0, 0.2421]]}}, "notes_on_the_results": {"notes": ["The states at the Fermi level are averaged over about 0.1 eV. Its bands overlap so little that this average may be what gives it most of them, so they and the Sommerfeld coefficient are only rough.", "The relaxed crystal is itself among the listed phases, one from the Materials Project, and the Materials Project or the COD lists a sample in its space group.", "No moments survive from a start with parallel spins.", "It has no gap, as the valence and conduction bands overlap, by at least 0.09 eV.", "Its bands, in r²SCAN, touch or overlap only slightly, and that functional can close a real gap."]}, "run_times": {"relaxation_and_ground_state": ["r²SCAN single point, 4 runs (7 atoms): from 7 s (256 k-points, light settings) to 10 s (256 k-points, spin-polarised, light settings) on 4 vCPUs (AMD EPYC), summing to 33 s.", "r²SCAN relaxation (7 atoms, 256 k-points, 5 steps): 13 s on 4 vCPUs (AMD EPYC).", "r²SCAN single point with band energies, 2 runs (7 atoms, 338 k-points): 7 s (bands at 8 k-points) and 16 s (bands at 156 k-points) on 4 vCPUs (AMD EPYC).", "r²SCAN single point with band energies (7 atoms, 338 k-points, bands at 522 k-points): 13 s on 16 vCPUs (AMD EPYC).", "Together these used 8.1 vCPU-minutes."]}}